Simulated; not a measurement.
{"formula": "YSc2S", "space_group": "R3m", "property": "relaxed structure and formation energy", "method": {"name": "r²SCAN", "program": "dft", "known_error": "On compounds other than oxides and halides in our tests, it missed measured formation enthalpies by 0.06 eV per atom and volumes by 1.6% on average. Its competing phases and elements may have used any of our builds. Put on one zero, their energies agreed within 0.13 meV per atom in nine of ten, but about one magnetic run in fifty ended in another state."}, "notes": ["A learned potential took the relaxation's first steps, and DFT finished it. No distortion of lower symmetry was looked for, except any that an order of spins or orbitals brings, so the crystal may be unstable against one.", "The hull is built from a list of measured and predicted phases of these elements, in the same method. Most of those were relaxed by a learned potential and then loosely by DFT, which in a few left the potential's cell as it was.", "In our tests the cohesive energies of 22 transition metals missed by 0.4 eV per atom on average, and a compound carries its elements' errors in proportion.", "The states at the Fermi level are averaged over about 0.1 eV.", "A label such as Sc1 counts that element's sites, in the structure's order.", "The formation energy is relative to hcp Y (ferromagnetic in r²SCAN, unlike the real metal; the moments lower that metal by about 40 meV per Y atom), hcp Sc (ferromagnetic in r²SCAN, unlike the real metal; the moments lower that metal by about 40 meV per Sc atom) and orthorhombic S₈.", "Our list of phases has no other structure of this formula, so none was compared.", "r²SCAN can give a metal moments that are too large, or that the real one lacks, and can choose the wrong order."], "caution": "Some of these results are doubtful; see the notes after them.", "structure": {"cell": {"a": 3.562, "c": 25.996}, "sites": [["Y", "3a", 0, 0, 0], ["Sc", "3a", 0, 0, 0.2246], ["Sc", "3a", 0, 0, 0.4419], ["S", "3a", 0, 0, 0.8336]], "relaxed_in": "r²SCAN", "before_relaxation": {"source": "a calculated one from the Alexandria database", "space_group": "R3m", "cell": {"a": 3.566, "c": 25.857}, "sites": [["Y", "3a", 0, 0, 0], ["Sc", "3a", 0, 0, 0.225], ["Sc", "3a", 0, 0, 0.4411], ["S", "3a", 0, 0, 0.8333]]}}, "values": {"formation_energy_eV_per_atom": -1.029, "energy_above_hull_meV_per_atom": 103, "cohesive_energy_eV_per_atom": 4.81, "band_gap_eV": 0.0, "states_at_fermi_level_per_eV_per_atom": 0.43, "unenhanced_sommerfeld_coefficient_mJ_per_K2_per_mol_of_atoms": 1.0, "density_g_per_cm3": 3.68, "volume_Å3_per_atom": 23.81, "magnetic_order": "ferromagnetic", "kind_of_order_is_decided_in_this_method": false, "net_moment_μB_per_formula_unit": 1.03, "dimensions_of_bonding": 3, "is_polar": true, "nearest_neighbours_Å": {"Sc–S": 2.54, "Y–Sc": 3.49}, "neighbours": {"Y": "6 Sc (3 at 3.49 and 3 at 3.50 Å) and 6 Y at 3.56 Å [anticuboctahedron]", "Sc1": "3 S at 2.54 Å, 3 Y at 3.50 Å and 9 Sc (6 at 3.56 and 3 at 3.65 Å)", "Sc2": "3 S at 2.56 Å, 3 Y at 3.49 Å and 9 Sc (6 at 3.56 and 3 at 3.65 Å)", "S": "6 Sc (3 at 2.54 and 3 at 2.56 Å) [SSc₆ octahedron]"}, "lowest_mixture_of_other_formulas": [{"formula": "YS", "space_group": "Fm-3m", "share_of_atoms": 0.5, "formation_energy_eV_per_atom": -2.264, "structure_is_from": "the Materials Project"}, {"formula": "Sc", "share_of_atoms": 0.5}], "energy_above_that_mixture_meV_per_atom": 103}, "notes_on_the_results": {"notes": ["Through its 3 S, each Sc shares edges with 3 Sc, and corners with 9 Sc (Sc–S–Sc 88 to 180°). That count leaves out Y.", "The magnetic order is undecided, since the lowest states are too close to rank with confidence."]}, "run_times": {"relaxation_and_ground_state": ["The learned potential PET-MAD, first guess at the structure, which DFT may not use (4 atoms): 11 s on 4 vCPUs (AMD EPYC).", "r²SCAN single point, 8 runs: from 12 s (4 atoms, 100 k-points, spin-polarised) to 43 s (8 atoms, 289 k-points, spin-polarised, light settings) on 4 vCPUs (Intel Xeon), summing to 4.2 min.", "r²SCAN single point, 6 runs (spin-polarised): from 24 s (8 atoms, 392 k-points, light settings) to 1.8 min (16 atoms, 200 k-points, light settings) on 16 vCPUs, summing to 4.7 min.", "r²SCAN relaxation, 6 runs (spin-polarised): from 21 s (4 atoms, 512 k-points, 5 steps) to 6.1 min (16 atoms, 784 k-points, 2 steps) on 16 vCPUs, summing to 12 min.", "r²SCAN single point with band energies (4 atoms, 3,136 k-points, bands at 267 k-points, spin-polarised): 61 s on 16 vCPUs (Intel Xeon).", "Together these used 4.9 vCPU-hours."]}}